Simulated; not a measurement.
{"material": "amorphous Zr₆₆Al₂₂Ti₁₂ oxide", "nominal_atomic_percent": {"Al": 7.61, "O": 65.4, "Ti": 4.15, "Zr": 22.84}, "how_its_cells_were_made": "The learned potential PET-MAD-S 1.6 cooled 6 melts of about 101 atoms (starting temperature 3600 to 4100 K) at 79 to 90 K/ps, with its pressure corrected to DFT's, to 45% of their starting temperature, and then to 300 K in a few ps. VASP, in r²SCAN+rVV10 without spin, then relaxed each glass's atoms and volume at 0 K. Springs kept the hot anions from pairing. So fast a quench leaves more disorder than a real glass has, and the composition may really crystallise or unmix.", "cell": "Number 6 of 6. One cell's values scatter about the glass's.", "atoms_in_the_cell": {"Al": 8, "O": 66, "Ti": 4, "Zr": 23}, "structure": {"method": "A learned potential's quench, last relaxed in r²SCAN+rVV10 by our DFT code.", "cubic_cell_side_angstrom": 10.619, "positions_angstrom": {"Al": [[8.95, 5.4, 9.9], [1.09, 3.73, 9.52], [10.28, 10.57, 1.99], [7.07, 10.58, 3.09], [6.83, 2.2, 5.4], [3.33, 10.39, 8.37], [8.09, 0.4, 10.36], [1.94, 1.08, 0.28]], "O": [[4.0, 8.96, 1.38], [3.95, 5.51, 2.28], [7.72, 9.4, 9.23], [1.93, 3.83, 1.94], [6.53, 0.97, 9.61], [8.72, 4.05, 2.65], [5.54, 4.04, 8.38], [7.07, 10.48, 1.27], [10.22, 0.79, 6.23], [0.1, 8.78, 2.44], [0.86, 2.93, 7.88], [6.61, 9.07, 3.99], [3.87, 9.04, 7.22], [3.7, 7.05, 9.06], [2.85, 3.58, 10.0], [9.54, 10.2, 0.43], [10.0, 9.24, 7.99], [4.55, 9.73, 9.57], [5.16, 0.15, 2.85], [7.31, 1.81, 3.39], [0.81, 8.35, 10.27], [2.44, 6.78, 0.58], [3.26, 9.82, 4.56], [6.78, 2.42, 7.27], [4.0, 1.36, 8.28], [0.66, 8.43, 5.18], [9.02, 1.02, 8.72], [0.13, 3.3, 4.7], [6.11, 7.32, 10.0], [0.37, 5.63, 5.83], [10.39, 4.54, 10.5], [1.6, 5.38, 8.82], [8.77, 6.85, 0.51], [8.27, 4.37, 8.53], [6.0, 7.19, 2.13], [3.52, 1.45, 0.93], [0.68, 2.25, 10.56], [7.07, 5.67, 4.31], [4.83, 5.03, 0.03], [5.77, 2.51, 0.72], [1.89, 0.16, 9.41], [3.32, 4.22, 7.11], [9.71, 6.7, 8.75], [9.01, 10.3, 3.4], [5.24, 1.31, 5.39], [0.09, 5.36, 2.88], [1.59, 7.76, 7.49], [8.84, 8.66, 5.77], [8.33, 2.17, 0.49], [2.87, 4.98, 4.65], [1.91, 10.54, 6.97], [5.71, 3.81, 5.5], [8.88, 7.09, 3.63], [8.3, 3.39, 5.37], [6.11, 6.5, 7.1], [4.26, 3.01, 3.23], [1.44, 0.01, 1.56], [7.61, 4.61, 0.33], [4.96, 7.13, 4.67], [10.31, 1.65, 2.62], [2.58, 7.67, 3.13], [7.82, 0.73, 5.54], [2.78, 2.24, 5.55], [8.56, 6.13, 6.24], [6.19, 4.42, 2.37], [6.63, 9.07, 6.86]], "Ti": [[2.35, 9.08, 6.13], [9.8, 8.61, 4.03], [7.31, 2.96, 1.86], [1.79, 7.11, 9.25]], "Zr": [[0.36, 0.95, 8.13], [3.81, 1.28, 4.07], [3.8, 4.99, 8.91], [9.36, 8.43, 9.93], [5.56, 8.27, 8.38], [4.61, 8.7, 3.42], [4.54, 2.57, 6.94], [7.6, 5.99, 2.01], [1.9, 8.6, 1.45], [9.4, 5.02, 4.55], [7.0, 7.54, 5.38], [10.58, 3.49, 1.67], [1.62, 3.92, 6.03], [7.11, 4.7, 6.9], [10.22, 7.38, 6.85], [8.28, 10.25, 7.22], [7.01, 2.93, 9.46], [9.47, 1.66, 4.6], [5.07, 5.06, 4.01], [3.99, 3.58, 1.24], [5.2, 0.32, 0.52], [2.06, 5.69, 3.02], [4.62, 6.95, 0.63]]}}, "density": {"method": "The volume that VASP's r²SCAN+rVV10 gave after the learned potential's quench.", "known_error": "It was 4% from the measured density (root mean square) in 45 oxide glasses and dense films.", "g_per_cm3": 4.94}, "thermal_conductivity": {"method": "Calculated by the harmonic theory of Allen and Feldman, in r²SCAN+rVV10 without spin, by our plane-wave PAW DFT code. That relaxed the cell's atoms again at its volume, to 0.003 eV/Å, and found its force constants by perturbation theory, at 500 eV and Γ. They were interpolated to 4×4×4 wavevectors, with the long-ranged forces of the Born charges. A mode's diffusivity sums its couplings to the others by the heat flux, and we gave that sum's delta function a Gaussian's standard deviation of 1.2 meV, which is four spacings of the lower half of the modes. The modes have Bose–Einstein statistics, and the structure is frozen at every temperature. Anharmonicity, the long free paths of sound waves, any electrons' heat and a film's interfaces are left out.", "known_error": "It usually reads low, and it failed its check on films. For about 55 bulk oxide glasses at room temperature, it gave a median 0.8 of the measured value, and 0.65 to 1.1 for eight in ten. About a quarter of those were measured as diffusivities, which we multiplied by our own heat capacities. For 19 oxide and nitride films the median was 0.8 too, but that range was 0.5 to 1.6, and it predicted the changes between one laboratory's films no better than assuming none. In–Zn and In–Ga–Zn oxides read 0.45 to 0.75, and no oxide of Hf or Zr could be checked. Other temperatures are nearly unchecked, and the cold values can be much lower still, as Si₃N₄'s was at 100 K.", "at_300_k_w_per_m_k": 1.02, "along_x_y_and_z_at_300_k_w_per_m_k": [1.03, 0.985, 1.06], "by_temperature_w_per_m_k": {"100 K": 0.448, "150 K": 0.666, "200 K": 0.827, "250 K": 0.943, "300 K": 1.02, "400 K": 1.13, "500 K": 1.18, "600 K": 1.22}}, "dielectric_response": {"method": "Perturbation theory in r²SCAN+rVV10 by our DFT code, on a shifted 2×2×2 mesh, with the ions' part from the harmonic modes at Γ. One soft mode can dominate that part in a cell.", "known_error": "These weren't themselves checked against measurements. In 356 oxide cells both constants were a median 2% above those of a method in VASP, whose static constant erred by about 25% against measured oxides. That one was 1.6 to 1.8 times too high for five of nine films with much La or Zr, and only 0.4 to 0.6 of the four highest measured constants, those of Nb₂O₅, SrTa₂O₆, LaLuO₃ and a bismuth borate.", "electronic_dielectric_constant": 4.45, "static_dielectric_constant": 20.4, "mean_born_charges_e": {"Al": 3.12, "O": -2.43, "Ti": 4.83, "Zr": 5.06}}, "run_times": ["r²SCAN+rVV10 relaxation, perturbation theory with a field and Allen–Feldman sums in our DFT code (101 atoms): 563 s on 16 vCPUs (AMD EPYC)."]}